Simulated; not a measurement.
{"formula": "SmAsO4", "space_group": "I4_1/a", "property": "relaxed structure and formation energy", "method": {"name": "r²SCAN", "program": "our DFT code", "known_error": "On compounds of trivalent lanthanides with 4f in the core in our tests, it missed measured volumes by 1.5% and five formation enthalpies by 0.1 eV per atom on average. Its competing phases and elements may have used any of our builds. Put on one zero, their energies agreed within 0.13 meV per atom in nine of ten, but about one magnetic run in fifty ended in another state."}, "notes": ["A learned potential took the relaxation's first steps, and DFT finished it. No distortion of lower symmetry was looked for, except any that an order of spins or orbitals brings, so the crystal may be unstable against one.", "The hull is built from a list of measured and predicted phases of these elements, in the same method. Most of those were relaxed by a learned potential and then loosely by DFT, which in a few left the potential's cell as it was.", "The formation energy is relative to rhombohedral Sm, black As (not its usual form) and O₂ molecules.", "Sm is calculated as trivalent, with its 4f electrons held in the core, so their moment and levels are left out. Its PAW file is pslibrary's, regenerated with an added f projector that was set by agreement with VASP.", "Holding 4f in the core leaves false steps in formation energy from one lanthanide to the next. In our tests against measurement, and relative to La₂O₃, the sesquioxides in plain r²SCAN are bound too weakly by 0.4 eV for each Pr, 0.25 for Nd and 0.1 for Sm, and too strongly by up to 0.1 for Tb to Er and 0.2 for Tm. Gd's and Lu's, with 4f in the valence, are 0.15 and 0.2 too weak on that scale. The steps are smaller in alloys. The energy above the hull mostly cancels these steps. A frozen 4f shell overstates the lanthanides' contraction. In our r²SCAN tests against measured cells, insulators' volumes were typically 2% too large with Pr or Nd and 1 to 2% too small with Dy to Tm, against 0.5% too large with Y, La or Lu. Sm's empty 4f level may really lie below the conduction band, and narrow the gap.", "The gap in r²SCAN is usually too narrow, unless a real 4f level lies inside it."], "values": {"formation_energy_eV_per_atom": -2.6, "energy_above_hull_meV_per_atom": 0, "band_gap_eV": 4.96, "gap_is_direct": true, "least_direct_gap_eV": 4.96, "density_g_per_cm3": 6.52, "volume_Å3_per_atom": 12.28, "magnetic_order_without_4f_moments": "none", "dimensions_of_bonding": 3, "is_polar": false, "nearest_neighbours_Å": {"As–O": 1.7, "Sm–O": 2.4}, "neighbours": {"Sm": "8 O (4 at 2.40 and 4 at 2.45 Å) [SmO₈ triangular dodecahedron]", "As": "4 O at 1.70 Å [AsO₄ tetrahedron, angles 106 to 116°]", "O": "1 As at 1.70 Å and 2 Sm at 2.40 and 2.45 Å"}, "shortest_distances_of_other_pairs_Å": {"Sm–Sm": 3.83}, "lowest_mixture_of_other_formulas": [{"formula": "Sm3AsO7", "space_group": "Cmcm", "share_of_atoms": 0.611, "formation_energy_eV_per_atom": -3.057, "structure_is_by_analogy": true}, {"formula": "As2O5", "space_group": "P2_12_12_1", "share_of_atoms": 0.389, "formation_energy_eV_per_atom": -1.209, "structure_is_from": "the Materials Project"}], "energy_above_that_mixture_meV_per_atom": -261}, "structure": {"origin_choice": 2, "cell": {"a": 5.071, "c": 11.456}, "sites": [["Sm", "4a", 0, 0.25, 0.125], ["As", "4b", 0, 0.25, 0.625], ["O", "16f", 0.1395, 0.0023, 0.703]], "relaxed_in": "r²SCAN", "before_relaxation": {"source": "a calculated one from the Materials Project", "space_group": "I4_1/a", "origin_choice": 2, "cell": {"a": 5.067, "c": 11.423}, "sites": [["Sm", "4a", 0, 0.25, 0.125], ["As", "4b", 0, 0.25, 0.625], ["O", "16f", 0.1414, 0.0014, 0.7035]]}}, "notes_on_the_results": {"notes": ["Through its 8 O, Sm shares edges with 4 Sm, and corners with 8 As. Through its 4 O, As shares corners with 8 Sm.", "Another structure of this formula, one from the Materials Project in space group I4_1/amd, lies 1 meV per atom below the crystal, which counts as a tie, and its volume is about 13% larger.", "The relaxed crystal is itself among the listed phases, one from the Materials Project, and the Materials Project or the COD lists a sample in its space group.", "No moments survive from a start with parallel spins.", "The band gap is direct, at Γ."]}, "run_times": {"relaxation_and_ground_state": ["Our DFT code, r²SCAN single point, 2 runs (12 atoms): 10 s (75 k-points, spin-polarised) and 14 s (256 k-points) on 4 vCPUs (AMD EPYC).", "Our DFT code, r²SCAN relaxation (12 atoms, 75 k-points, 6 steps): 12 s on 4 vCPUs (AMD EPYC).", "Our DFT code, r²SCAN single point with band energies, 2 runs (12 atoms, 75 k-points): 7 s (bands at 3 k-points) and 17 s (bands at 80 k-points) on 4 vCPUs (AMD EPYC).", "Together these used 4.0 vCPU-minutes."]}}